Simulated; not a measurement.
{"formula": "LaP5", "space_group": "P2_1/m", "property": "vacancy", "of": {"defect": "P vacancy", "site": ["P", "2e", 0.5623, 0.25, 0.344], "charge": 0}, "method": {"name": "r²SCAN supercell, relaxed in a fixed cell", "program": "dft", "known_error": "In 25 pure metals the vacancy's energy was 0.3 eV from the measured one on average and up to 1.1 eV off, and five vacancies other than O's in compounds with a gap were 0.2 to 1.1 eV too low; no alloy or metallic compound was checked, and of magnetic compounds only two oxides, whose O vacancies were 0.3 and 0.9 eV too high."}, "notes": ["It is in a supercell of 72 atoms that repeats every 11.2 Å.", "In the compound the chemical potential of P is at most its element's, and wherever it is lower, the vacancy costs less by as much.", "Only the neutral defect was calculated, though in a crystal with a gap a charged one may cost less.", "An element's sites are numbered in the order in which the structure lists them."], "caution": "The crystal's structure or ground state is in some doubt; see the notes after the results.", "structure": {"cell": {"a": 5.575, "b": 9.707, "c": 10.023, "beta": 104.26}, "sites": [["La", "2e", 0.1183, 0.25, 0.473], ["La", "2e", 0.1465, 0.25, 0.9951], ["P", "2e", 0.5623, 0.25, 0.344], ["P", "2e", 0.588, 0.25, 0.8557], ["P", "4f", 0.0848, 0.5337, 0.842], ["P", "4f", 0.1293, 0.5409, 0.361], ["P", "4f", 0.444, 0.5846, 0.8089], ["P", "4f", 0.4719, 0.5933, 0.3095]], "relaxed_in": "r²SCAN", "starting_structure": "a calculated one from the Materials Project"}, "values": {"formation_energy_with_its_atom_put_in_its_element_eV": 1.23, "the_same_with_no_atom_moved_eV": 1.79, "element_as": "black P (space group Cmce; measured enthalpies usually start from red P or else from white P, which lies higher)", "change_of_net_moment_muB": null}, "ground_state": {"method": "r²SCAN", "program": "dft", "energy_above_hull_meV_per_atom": 0, "magnetic_order": "none"}, "notes_on_the_results": {"notes": ["Of the sites that DFT relaxed, the cheapest is P1.", "Relaxing moves the nearest atoms: 2 P by 0.33 Å inwards. The distances that shorten by 0.4 Å or more, to under 3.6 Å, are 2 La–P from 4.00 to 3.28 Å and 2 La–P from 3.73 to 3.31 Å.", "It has no moment in this cell, where both spins share an odd number of electrons equally, though a lone vacancy would have at least one unpaired. The crystal's gap in r²SCAN is 0.31 eV, and the vacancy leaves 1.0 empty states in it, about 0.1 eV above the valence band.", "A learned potential (PET-OMat) gave DFT its first guesses, and found no other low minimum by pushing the atoms around this vacancy. From the undistorted crystal, DFT reached the same energy. Also relaxed: P2, at the same energy (its largest move is La's 0.78 Å and its shortest new contact is La–P at 3.27 Å); P4, 0.25 eV higher (its largest move is P's 0.47 Å and its shortest new contact is La–P at 3.22 Å); P3, 0.25 eV higher (its largest move is P's 0.73 Å and its shortest new contact is P–P at 2.94 Å). P5 doesn't count, since on relaxing a neighbour moves into the vacancy. A further site was relaxed only with that potential, which puts P6 higher, though it can misrank them.", "The remaining notes are on the crystal's structure and ground state.", "In r²SCAN, a gap as narrow as this crystal's is often half the real one, or less."]}, "run_times": {"this_property": ["The learned potential PET-OMat, relaxations of a supercell with a vacancy (71 atoms, 6 defect positions): 2.0 min on 16 vCPUs (Intel Xeon).", "r²SCAN relaxation in a fixed cell, 15 runs (8 k-points): from 35 s (71 atoms, 7 steps) to 4.1 min (71 atoms, spin-polarised, 7 steps) on 16 vCPUs, summing to 31 min.", "r²SCAN single point, 28 runs: from 16 s (71 atoms, 8 k-points) to 2.8 min (71 atoms, 36 k-points) on 16 vCPUs, summing to 29 min.", "r²SCAN single point (24 atoms, 24 k-points): 20 s on 4 vCPUs (Intel Xeon).", "Together these used 17 vCPU-hours.", "Its runs, timed or not, include those on the perfect crystal, but not any shared ones behind its element's energy."]}}